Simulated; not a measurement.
{"formula": "Sr2PdScO6", "space_group": "P2_1/c", "property": "electronic permittivity and Born charges", "method": {"name": "HSE06 perturbation theory, with the ions held, on the structure from r²SCAN, in its magnetic order", "program": "dft", "known_error": "In our tests of HSE06 on 15 magnetic insulators, beside four in which it gave no value or didn't finish, the electronic permittivity was typically 6% from the measured one, and no crystal's mean error was much over 10%, except in two compounds of Eu, whose values were 20 and 51% too high, but no tested crystal had a moment on a 4d or 5d metal."}, "notes": ["HSE06, or a U, can also open a gap in a crystal that is really a metal, and an insulator's response then doesn't apply to it.", "The indices and the reflectance, at normal incidence, hold well below the gap and above the vibrations, and the polarisability is by Clausius and Mossotti's relation. A single permittivity is a mean over directions, and the single index and the reflectance follow from the mean electronic permittivity. The principal indices are listed lowest first, and the birefringence is their spread.", "Tensors have x along a and y in the plane of a and b, and a Born tensor is that of the atom at its site's listed position, with a row for each direction of the field. An element's sites are numbered in the structure's order.", "The structure's stability wasn't tested in HSE06.", "The remaining notes are on the crystal's structure and ground state.", "Without a U, r²SCAN can turn an insulating oxide or halide with moments into a metal.", "r²SCAN can give a metal moments that are too large, or that the real one lacks, and can choose the wrong order."], "caution": "Some of these results are doubtful; see the notes after them.", "values": {"electronic_permittivity": 14.2, "refractive_index": 3.77, "principal_refractive_indices": [3.366, 3.832, 4.086], "birefringence": 0.721, "reflectance_below_the_gap": 0.338, "electronic_polarisability_Å3_per_formula_unit": 24.6, "electronic_permittivity_tensor": [[11.4, 0, -0.7], [0, 14.7, 0], [-0.7, 0, 16.6]], "born_charges_e": [{"site": "Sr", "mean": 2.42, "tensor": [[2.29, -1.18, -0.06], [1.85, 2.6, -0.29], [0.2, 0.27, 2.38]]}, {"site": "Pd", "mean": 6.69, "tensor": [[5.42, 3.25, -0.33], [3.14, 6.95, -1.19], [-0.62, 2.04, 7.69]]}, {"site": "Sc", "mean": 7.83, "tensor": [[7.87, -2.06, 1.01], [-4.2, 7.47, -0.26], [-0.95, 0.48, 8.16]]}, {"site": "O1", "mean": -3.41, "tensor": [[-3.34, 1.93, 0.24], [2.28, -3.98, 0.09], [0.15, 0.24, -2.91]]}, {"site": "O2", "mean": -2.85, "tensor": [[-3.37, -1.4, -0.12], [-1.14, -3.42, -0.19], [0.87, 0.55, -1.77]]}, {"site": "O3", "mean": -3.42, "tensor": [[-2.23, -0.15, -0.4], [0.01, -2.41, 0.7], [-0.44, -0.15, -5.63]]}]}, "structure": {"cell": {"a": 5.65, "b": 5.626, "c": 9.758, "beta": 125.28}, "sites": [["Sr", "4e", 0.2469, 0.0176, 0.7497], ["Pd", "2a", 0, 0, 0], ["Sc", "2d", 0.5, 0, 0.5], ["O", "4e", 0.1932, 0.2314, 0.4741], ["O", "4e", 0.2412, 0.7203, 0.4738], ["O", "4e", 0.294, 0.0049, 0.2439]], "relaxed_in": "r²SCAN", "starting_structure": "a calculated one from the Alexandria database"}, "ground_state": {"method": "r²SCAN", "program": "dft", "energy_above_hull_meV_per_atom": 7, "magnetic_order": "ferromagnetic"}, "notes_on_the_results": {"notes": ["The crystal has no gap in r²SCAN, and a separate run found one of 0.44 eV in HSE06.", "Where the gap without exact exchange is narrow or closed, as it is here, HSE06's electronic permittivity can be far off."]}, "run_times": {"this_property": ["HSE06 single point (20 atoms, 36 k-points, spin-polarised): 46 s on 16 vCPUs (AMD EPYC).", "HSE06 DFPT permittivity and Born charges with their ground state (20 atoms, 36 k-points, further k-points of its own for the field's response, spin-polarised): 59 min on 32 vCPUs (Intel Xeon).", "Together these used 32 vCPU-hours."]}}